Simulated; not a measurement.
{"formula": "MnOF3", "space_group": "C2/c", "property": "infrared spectrum", "method": {"name": "r²SCAN+U+rVV10 (U = 1.7 eV on Mn), from the harmonic vibrations at Γ and the Born charges, with those charges from Berry phases, and with the electronic permittivity in HSE06", "program": "dft", "known_error": "In our tests of r²SCAN on 200 measured infrared and Raman lines of 41 crystals, half of the frequencies were within 1.6% and nine in ten within 7%, soft ones worst, but no intensity was compared with a measurement; none of those tests was on a magnet."}, "notes": ["In our tests HSE06's electronic permittivity was 5% below the measured one in MnO, and 7 to 25% below PBEsol+U's in four oxides.", "By symmetry, the optical modes are 14Ag + 16Bg, seen in Raman spectra alone; and 13Au + 14Bu, seen in infrared spectra alone.", "Only a few kinds of bond are examined in naming a mode's motion, so it may also stretch others.", "The lines are at their harmonic, transverse frequencies, and a negative one is imaginary. Stability away from Γ wasn't calculated. Intensities are areas, averaged over directions and for a mole of the formula as it's written. A relative one has the largest as 100, and is null where symmetry forbids the line. Brackets give the direction of the field that is absorbed. Only the main shares of the kinetic energy are given.", "The remaining notes are on the crystal's structure and ground state.", "In our tests on five chlorides and bromides, the gap in r²SCAN with a U was up to 1.5 eV too narrow. We have tested no fluoride, whose gap may be several eV too narrow.", "r²SCAN+U+rVV10 can choose the wrong magnetic order, or give one to a crystal that really has none."], "caution": "Some of these results are doubtful; see the notes after them.", "structure": {"cell": {"a": 7.679, "b": 12.746, "c": 5.547, "beta": 98.06}, "sites": [["Mn", "4e", 0, 0.1628, 0.25], ["Mn", "4e", 0, 0.8117, 0.25], ["O", "8f", 0.0745, 0.4903, 0.0435], ["F", "8f", 0.0656, 0.2783, 0.5179], ["F", "8f", 0.099, 0.0889, 0.5623], ["F", "8f", 0.1947, 0.1614, 0.103]], "relaxed_in": "r²SCAN+U+rVV10 (U = 1.7 eV on Mn)", "starting_structure": "a calculated one from the Alexandria database"}, "values": {"infrared_active_lines": 27, "strongest_line_cm-1": null, "as_calculated_for_the_unstable_structure": {"strongest_line_cm-1": 346, "its_intensity_km_per_mol": 261, "total_intensity_km_per_mol": 1049, "highest_polar_longitudinal_frequency_cm-1": 718, "lines": [{"frequency_cm-1": -70, "symmetry": "Bg", "relative_intensity": null, "raman_active": true, "kinetic_energy": "F 69%, Mn 31%"}, {"frequency_cm-1": -59, "symmetry": "Bu (⊥ b)", "relative_intensity": 8, "raman_active": false, "kinetic_energy": "F 74%, Mn 20%"}, {"frequency_cm-1": -26, "symmetry": "Bu (⊥ b)", "relative_intensity": 0, "raman_active": false, "kinetic_energy": "O 88%", "motion": "shifts O₂ groups"}, {"frequency_cm-1": 52, "symmetry": "Bg", "relative_intensity": null, "raman_active": true, "kinetic_energy": "Mn 48%, F 46%"}, {"frequency_cm-1": 62, "symmetry": "Bu (⊥ b)", "relative_intensity": 2, "raman_active": false, "kinetic_energy": "F 85%"}, {"frequency_cm-1": 62, "symmetry": "Au (∥ b)", "relative_intensity": 0, "raman_active": false, "kinetic_energy": "F 42%, O 34%, Mn 24%"}, {"frequency_cm-1": 64, "symmetry": "Ag", "relative_intensity": null, "raman_active": true, "kinetic_energy": "Mn 52%, F 48%"}, {"frequency_cm-1": 77, "symmetry": "Bu (⊥ b)", "relative_intensity": 1, "raman_active": false, "kinetic_energy": "O 89%", "motion": "shifts O₂ groups"}, {"frequency_cm-1": 82, "symmetry": "Au (∥ b)", "relative_intensity": 0, "raman_active": false, "kinetic_energy": "O 66%, F 22%", "motion": "shifts O₂ groups"}, {"frequency_cm-1": 83, "symmetry": "Ag", "relative_intensity": null, "raman_active": true, "kinetic_energy": "O 95%", "motion": "turns O₂ groups"}, {"frequency_cm-1": 83, "symmetry": "Bg", "relative_intensity": null, "raman_active": true, "kinetic_energy": "F 44%, O 28%, Mn 27%"}, {"frequency_cm-1": 87, "symmetry": "Bu (⊥ b)", "relative_intensity": 1, "raman_active": false, "kinetic_energy": "O 76%, F 19%", "motion": "shifts O₂ groups"}, {"frequency_cm-1": 97, "symmetry": "Bg", "relative_intensity": null, "raman_active": true, "kinetic_energy": "F 86%"}, {"frequency_cm-1": 105, "symmetry": "Au (∥ b)", "relative_intensity": 0, "raman_active": false, "kinetic_energy": "O 86%", "motion": "shifts O₂ groups"}, {"frequency_cm-1": 109, "symmetry": "Bg", "relative_intensity": null, "raman_active": true, "kinetic_energy": "O 65%, F 23%", "motion": "turns O₂ groups"}, {"frequency_cm-1": 110, "symmetry": "Bu (⊥ b)", "relative_intensity": 6, "raman_active": false, "kinetic_energy": "Mn 59%, F 39%"}, {"frequency_cm-1": 117, "symmetry": "Ag", "relative_intensity": null, "raman_active": true, "kinetic_energy": "Mn 60%, F 36%"}, {"frequency_cm-1": 127, "symmetry": "Bg", "relative_intensity": null, "raman_active": true, "kinetic_energy": "Mn 69%, F 30%"}, {"frequency_cm-1": 165, "symmetry": "Ag", "relative_intensity": null, "raman_active": true, "kinetic_energy": "F 91%"}, {"frequency_cm-1": 173, "symmetry": "Ag", "relative_intensity": null, "raman_active": true, "kinetic_energy": "O 91%", "motion": "turns O₂ groups"}, {"frequency_cm-1": 184, "symmetry": "Au (∥ b)", "relative_intensity": 0, "raman_active": false, "kinetic_energy": "F 64%, Mn 35%"}, {"frequency_cm-1": 184, "symmetry": "Bg", "relative_intensity": null, "raman_active": true, "kinetic_energy": "O 99%", "motion": "turns O₂ groups"}, {"frequency_cm-1": 192, "symmetry": "Au (∥ b)", "relative_intensity": 0, "raman_active": false, "kinetic_energy": "F 90%"}, {"frequency_cm-1": 195, "symmetry": "Bu (⊥ b)", "relative_intensity": 16, "raman_active": false, "kinetic_energy": "F 77%, Mn 22%"}, {"frequency_cm-1": 197, "symmetry": "Ag", "relative_intensity": null, "raman_active": true, "kinetic_energy": "F 80%, Mn 19%"}, {"frequency_cm-1": 201, "symmetry": "Bg", "relative_intensity": null, "raman_active": true, "kinetic_energy": "F 84%, Mn 15%"}, {"frequency_cm-1": 224, "symmetry": "Bu (⊥ b)", "relative_intensity": 2, "raman_active": false, "kinetic_energy": "F 95%"}, {"frequency_cm-1": 238, "symmetry": "Au (∥ b)", "relative_intensity": 0, "raman_active": false, "kinetic_energy": "O 99%", "motion": "shifts O₂ groups"}, {"frequency_cm-1": 260, "symmetry": "Au (∥ b)", "relative_intensity": 4, "raman_active": false, "kinetic_energy": "F 84%, Mn 16%"}, {"frequency_cm-1": 262, "symmetry": "Bg", "relative_intensity": null, "raman_active": true, "kinetic_energy": "F 99%"}, {"frequency_cm-1": 265, "symmetry": "Au (∥ b)", "relative_intensity": 7, "raman_active": false, "kinetic_energy": "F 88%"}, {"frequency_cm-1": 278, "symmetry": "Ag", "relative_intensity": null, "raman_active": true, "kinetic_energy": "F 81%, Mn 19%"}, {"frequency_cm-1": 295, "symmetry": "Ag", "relative_intensity": null, "raman_active": true, "kinetic_energy": "F 95%"}, {"frequency_cm-1": 296, "symmetry": "Bu (⊥ b)", "relative_intensity": 7, "raman_active": false, "kinetic_energy": "F 84%, Mn 16%"}, {"frequency_cm-1": 307, "symmetry": "Bg", "relative_intensity": null, "raman_active": true, "kinetic_energy": "F 89%"}, {"frequency_cm-1": 308, "symmetry": "Ag", "relative_intensity": null, "raman_active": true, "kinetic_energy": "F 97%", "motion": "stretches Mn–F"}, {"frequency_cm-1": 309, "symmetry": "Au (∥ b)", "relative_intensity": 0, "raman_active": false, "kinetic_energy": "F 97%", "motion": "stretches Mn–F"}, {"frequency_cm-1": 346, "symmetry": "Bu (⊥ b)", "relative_intensity": 100, "raman_active": false, "kinetic_energy": "Mn 58%, F 42%", "motion": "stretches Mn–F"}, {"frequency_cm-1": 351, "symmetry": "Bg", "relative_intensity": null, "raman_active": true, "kinetic_energy": "Mn 58%, F 42%", "motion": "stretches Mn–F"}, {"frequency_cm-1": 379, "symmetry": "Ag", "relative_intensity": null, "raman_active": true, "kinetic_energy": "F 100%", "motion": "stretches Mn–F"}, {"frequency_cm-1": 382, "symmetry": "Bg", "relative_intensity": null, "raman_active": true, "kinetic_energy": "F 75%, Mn 25%", "motion": "stretches Mn–F"}, {"frequency_cm-1": 388, "symmetry": "Bu (⊥ b)", "relative_intensity": 44, "raman_active": false, "kinetic_energy": "F 74%, Mn 26%", "motion": "stretches Mn–F"}, {"frequency_cm-1": 394, "symmetry": "Au (∥ b)", "relative_intensity": 0, "raman_active": false, "kinetic_energy": "F 100%", "motion": "stretches Mn–F"}, {"frequency_cm-1": 445, "symmetry": "Bg", "relative_intensity": null, "raman_active": true, "kinetic_energy": "F 98%", "motion": "stretches Mn–F"}, {"frequency_cm-1": 446, "symmetry": "Bu (⊥ b)", "relative_intensity": 7, "raman_active": false, "kinetic_energy": "F 97%", "motion": "stretches Mn–F"}, {"frequency_cm-1": 526, "symmetry": "Au (∥ b)", "relative_intensity": 8, "raman_active": false, "kinetic_energy": "F 97%", "motion": "stretches Mn–F"}, {"frequency_cm-1": 538, "symmetry": "Ag", "relative_intensity": null, "raman_active": true, "kinetic_energy": "F 99%", "motion": "stretches Mn–F"}, {"frequency_cm-1": 559, "symmetry": "Au (∥ b)", "relative_intensity": 0, "raman_active": false, "kinetic_energy": "F 100%", "motion": "stretches Mn–F"}, {"frequency_cm-1": 562, "symmetry": "Ag", "relative_intensity": null, "raman_active": true, "kinetic_energy": "F 99%", "motion": "stretches Mn–F"}, {"frequency_cm-1": 587, "symmetry": "Au (∥ b)", "relative_intensity": 41, "raman_active": false, "kinetic_energy": "F 65%, Mn 35%", "motion": "stretches Mn–F"}, {"frequency_cm-1": 597, "symmetry": "Ag", "relative_intensity": null, "raman_active": true, "kinetic_energy": "F 62%, Mn 38%", "motion": "stretches Mn–F"}, {"frequency_cm-1": 597, "symmetry": "Bu (⊥ b)", "relative_intensity": 92, "raman_active": false, "kinetic_energy": "F 58%, Mn 42%", "motion": "stretches Mn–F"}, {"frequency_cm-1": 619, "symmetry": "Bg", "relative_intensity": null, "raman_active": true, "kinetic_energy": "F 56%, Mn 44%", "motion": "stretches Mn–F"}, {"frequency_cm-1": 655, "symmetry": "Bu (⊥ b)", "relative_intensity": 52, "raman_active": false, "kinetic_energy": "F 56%, Mn 44%", "motion": "stretches Mn–F"}, {"frequency_cm-1": 679, "symmetry": "Bg", "relative_intensity": null, "raman_active": true, "kinetic_energy": "F 57%, Mn 43%", "motion": "stretches Mn–F"}, {"frequency_cm-1": 1598, "symmetry": "Bg", "relative_intensity": null, "raman_active": true, "kinetic_energy": "O 100%", "motion": "stretches O–O"}, {"frequency_cm-1": 1603, "symmetry": "Ag", "relative_intensity": null, "raman_active": true, "kinetic_energy": "O 100%", "motion": "stretches O–O"}]}}, "ground_state": {"method": "r²SCAN+U+rVV10", "program": "dft", "energy_above_hull_meV_per_atom": 152, "magnetic_order": "antiferromagnetic", "kind_of_order_is_decided_in_this_method": false}, "notes_on_the_results": {"notes": ["The second strongest line, at 597 cm⁻¹, is 92% as strong as the strongest, so a small error could make them change places. No line or strength counts as a value, since the structure is unstable.", "The Born charges, as means over directions and each element's atoms, are 2.91 for Mn, −0.03 for O and −0.96 for F. A line's dipole needn't follow from the mean Born charges, since their principal values run from 1.80 to 4.41 for Mn and from −1.62 to −0.36 for F.", "An imaginary frequency means that in r²SCAN+U+rVV10 the crystal would distort along that vibration. Moving the atoms along the vibration at 70i cm⁻¹ would lower the space group to P-1.", "The remaining notes are on the crystal's structure and ground state.", "The crystal holds O₂ or O₃ units that are hardly reduced. They gain from oxygen's fitted energy without having reacted, so it looks more stable than it is.", "The magnetic order is undecided, since the lowest states are too close to rank with confidence."]}, "run_times": {"this_property": ["r²SCAN+U+rVV10 finite-difference Γ-point phonons with their ground state (40 atoms, 80 k-points, spin-polarised): 48 min on 16 vCPUs (Intel Xeon).", "r²SCAN+U+rVV10 single point with Berry-phase polarisation, 31 runs (40 atoms, 105 k-points, spin-polarised): 80 s to 5.5 min each on 16 vCPUs, summing to 83 min.", "HSE06 single point (40 atoms, 16 k-points, spin-polarised): 25 min on 16 vCPUs (Intel Xeon).", "HSE06 DFPT permittivity and Born charges with their ground state (40 atoms, 16 k-points, further k-points of its own for the field's response, spin-polarised): 19 min on 32 vCPUs (Intel Xeon).", "Together these used 52 vCPU-hours."]}}